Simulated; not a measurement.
{"formula": "Mg5Si2O8F2", "space_group": "P2_1/c", "property": "band gap under pressure", "method": {"name": "r²SCAN, from cells of slightly less and more volume with the shape and atoms relaxed, at 0 K", "program": "dft", "known_error": "In our tests of r²SCAN on nine mostly stiff crystals without moments, the gap's dE/d ln V was on average 1.0 eV from the measured one and its dE/dP 7 meV per GPa, though a soft crystal's error per GPa can be many times that."}, "notes": ["The remaining notes are on the crystal's structure and ground state.", "The gap in r²SCAN is typically 20 to 30% too narrow, by our tests."], "values": {"gap_slope_with_pressure_meV_per_GPa": 58.2, "gap_slope_with_log_volume_eV": -7.23, "least_direct_gap_slope_with_log_volume_eV": -7.23, "hydrostatic_bulk_modulus_GPa": 124}, "structure": {"cell": {"a": 7.784, "b": 4.726, "c": 10.232, "beta": 109.22}, "sites": [["Mg", "2a", 0, 0, 0], ["Mg", "4e", 0.1983, 0.0077, 0.3282], ["Mg", "4e", 0.4202, 0.0077, 0.1128], ["Si", "4e", 0.2041, 0.5768, 0.1443], ["O", "4e", 0.026, 0.725, 0.1678], ["O", "4e", 0.2066, 0.2353, 0.1453], ["O", "4e", 0.2079, 0.7218, 0.9991], ["O", "4e", 0.3762, 0.731, 0.2604], ["F", "4e", 0.3944, 0.2235, 0.9399]], "relaxed_in": "r²SCAN", "starting_structure": "a measured one from the Crystallography Open Database"}, "ground_state": {"method": "r²SCAN", "program": "dft", "energy_above_hull_meV_per_atom": 0, "band_gap_eV": 5.97, "magnetic_order": "none"}, "notes_on_the_results": {"notes": ["With 2% less and more volume (steps of 0.02 in ln V), and the shape and atoms relaxed, the pressure changes by +2.59 and −2.38 GPa, which is a bulk modulus of 124 GPa. Each 1% of volume changes a by 0.37%, b by 0.25% and c by 0.39%, and the angles too.", "The r²SCAN gap changes by +146 meV when squeezed and by −144 meV when stretched, so dE/d ln V is −7.23 eV and dE/dP is 58.2 meV per GPa.", "The gap stays direct, so the least direct gap has nearly the same slope."]}, "run_times": {"this_property": ["r²SCAN relaxation in a fixed cell, 7 runs (34 atoms, 120 k-points): from 11 s (1 step) to 37 s (5 steps) on 16 vCPUs (AMD EPYC), summing to 2.7 min.", "r²SCAN single point with band energies, 3 runs (34 atoms, 32 k-points): from 9 s (bands at 34 k-points) to 13 s (bands at 54 k-points) on 16 vCPUs (AMD EPYC), summing to 32 s.", "Together these used 52 vCPU-minutes."]}}